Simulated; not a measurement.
{"formula": "La2YTe3", "space_group": "Immm", "property": "optical response and colour of a metal", "method": {"name": "r²SCAN+rVV10", "program": "dft", "known_error": "In our tests on 21 metals, its reflectance near 633 nm missed the measured one by 4 percentage points in the median, but by 19 to 28 in copper, TiN and AuAl₂, and in an earlier test by 38 in VN."}, "notes": ["The spectrum is that of independent particles, without local fields or spin–orbit coupling. The free electrons' damping isn't calculated, but taken as 0.1 eV. The transitions between bands are smeared by 0.1 eV, and their lifetimes, which would smooth peaks and dips, are left out.", "A reflectance is a flat surface's at normal incidence, and the colour is that of its mirror reflection in daylight. They and ε are means over polarisations. The film is free-standing and has that mean ε, and the sunlight is AM1.5G. The sphere is far smaller than the wavelength, and a value for a range is a mean over photon energy. The dip is the lowest clear local minimum from 390 to 750 nm, and its place is only rough.", "r²SCAN+rVV10 misplaces the f levels of La, so the transitions from or to them are unreliable.", "The lowest plasmon is taken as the first energy at which ε₁ rises through zero with an ε₂ under 2, or under 5 if that zero is sharp. The strongest peak of energy loss can lie far higher. Over 8 eV ε₁ often grazes zero, so the plasmon can be many eV wide, and another zero could have counted. Its energy hasn't been tested against measurement."], "caution": "The crystal's structure or ground state is in some doubt; see the notes after the results.", "values": {"unscreened_plasma_energy_of_free_electrons_eV": 4.77, "least_unscreened_plasma_energy_over_polarisations_eV": 4.44, "polarisation_of_plasmon_and_onset": "along b", "lowest_plasmon_eV": 10.47, "interband_onset_eV": null, "reflectance_percent": {"450 nm": 12, "550 nm": 20, "633 nm": 31, "650 nm": 32}, "permittivity_at_633_nm": {"ε1": -0.58, "ε2": 3.9}, "dip_in_reflectance": {"wavelength_nm": 480, "reflectance_percent": 11}, "interband_ε2": {"0.5 eV": 13, "0.75 eV": 4.3, "1 eV": 2.8, "1.25 eV": 2.6, "1.5 eV": 3.0, "2 eV": 3.5, "3 eV": 1.8, "5 eV": 9.6}, "plasmonic_quality_−ε1/ε2_at_633_nm": 0.15, "colour_CIELAB": {"L*": 53, "a*": 13, "b*": 19, "C*": 23}, "sunlight_absorbed_by_an_opaque_piece_percent": 50, "daylight_through_a_10_nm_film_percent": 73, "width_of_hyperbolic_range_eV": 0.0, "absorption_of_a_small_sphere_in_water_um2_per_um3": {"400 to 700 nm": 21, "700 to 1350 nm": 22}, "mean_interband_ε2_from_800_to_2500_nm": 4.1}, "structure": {"cell": {"a": 4.46, "b": 6.366, "c": 13.567}, "sites": [["La", "4i", 0, 0, 0.3284], ["Y", "2a", 0, 0, 0], ["Te", "2d", 0.5, 0, 0.5], ["Te", "4j", 0.5, 0, 0.1563]], "relaxed_in": "r²SCAN+rVV10", "starting_structure": "a calculated one from the Alexandria database"}, "ground_state": {"method": "r²SCAN+rVV10", "program": "dft", "energy_above_hull_meV_per_atom": 19, "magnetic_order": "none"}, "notes_on_the_results": {"notes": ["The free electrons' plasma energy is 4.77 eV (4.7 along a, 5.1 along b and 4.4 along c). The plasmon is given for light polarised along b, where the crystal conducts best. That polarisation's ε₁ first rises through zero at 2.14 eV, but with an ε₂ of 3.5 that is too damped to count as a plasmon. With such a loss a zero counts only if its width is under a fifth of its energy, and this one's width is 1.47 eV. The lowest zero that is sharp, or has little loss, is the plasmon at 10.47 eV.", "Up to 8 eV, the mean ε₂ of the transitions between bands has local peaks of 3.6 at 1.9 eV and 9.7 at 4.9 eV. For light polarised along b, the ε₂ of the transitions between bands is already over 1 at 0.3 eV, the lowest energy that is looked at, so no onset is given. A clear window, in which it stays under 1 just above the plasmon, is looked for only where the plasmon lies under 5 eV.", "At 633 nm, depending on the polarisation, it reflects 31% along a, 32% along b and 30% along c, a contrast of 3 points by the unrounded values.", "Between 0.5 and 5 eV, a small sphere of it in water absorbs with its most prominent peak at 1.64 eV, where its cross-section for each volume is 51 μm² per μm³ and ε is −3.4 + 3.2i for the polarisation that absorbs most. The sphere's plasmon needs ε₁ near −3.5 and a small ε₂.", "From 6.39 eV to 6.46 eV, ε₁ is negative for one polarisation and positive for another. But to count as hyperbolic it has to be larger in size than ε₂ in both, and no such range is 0.05 eV wide. Within that stretch it comes nearest at 6.44 eV, where ε is 0.30 + 8.5i along a, −0.23 + 8.2i along b and −0.23 + 9.4i along c.", "The remaining notes are on the crystal's structure and ground state.", "Another structure of this formula, one from Alexandria in space group Fddd, lies 8 meV per atom below the crystal."]}, "run_times": {"this_property": ["r²SCAN+rVV10 single point with independent-particle optics (6 atoms, 320 k-points, 160-point k-mesh for the optics, 123 bands, k·p interpolation between the k-points): 90 s on 4 vCPUs (AMD EPYC)."]}}